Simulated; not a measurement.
{"formula": "Sc2FeRh9", "space_group": "P4/mmm", "property": "magnetic moments under pressure", "method": {"name": "r²SCAN, from cells of slightly less and more volume with the shape and atoms relaxed, at 0 K", "program": "dft", "known_error": "In our tests of r²SCAN on three strongly magnetic metals, the net moment's fall with pressure was within 12% of the measured one in two of them, but three times too small in YFe₂, and in 29 crystals whose d ln m/d ln V was 1 or more, another meta-GGA found no magnetic order in half, and typically differed by a factor of two in the rest."}, "notes": ["The remaining notes are on the crystal's structure and ground state.", "r²SCAN puts the magnetic metals Cr, Fe and Co too low in energy beside many of their compounds, so one that has been made can seem unstable, most of all where that element is among its competing phases.", "r²SCAN can give a metal moments that are too large, or that the real one lacks, and can choose the wrong order."], "values": {"log_moment_slope_with_log_volume": 0.73, "hydrostatic_bulk_modulus_GPa": 215}, "structure": {"cell": {"a": 3.851, "c": 11.616}, "sites": [["Sc", "2g", 0, 0, 0.3309], ["Fe", "1a", 0, 0, 0], ["Rh", "1c", 0.5, 0.5, 0], ["Rh", "2e", 0, 0.5, 0.5], ["Rh", "2h", 0.5, 0.5, 0.3299], ["Rh", "4i", 0, 0.5, 0.1571]], "relaxed_in": "r²SCAN", "starting_structure": "a calculated one from the Alexandria database"}, "ground_state": {"method": "r²SCAN", "program": "dft", "energy_above_hull_meV_per_atom": 25, "magnetic_order": "ferromagnetic"}, "notes_on_the_results": {"notes": ["With 2% less and more volume (steps of 0.02 in ln V), and the shape and atoms relaxed, in the same magnetic order, the pressure changes by +4.51 and −4.09 GPa, which is a bulk modulus of 215 GPa. Each 1% of volume changes a by 0.34% and c by 0.33%.", "The integral of the spin density's size, which is 0.42 μB per atom, changes by −1.45% when squeezed and by +1.48% when stretched, so d ln m/d ln V is 0.73. The net moment changes by −0.047 and +0.046 μB per formula unit."]}, "run_times": {"this_property": ["r²SCAN relaxation in a fixed cell, 5 runs (12 atoms, 486 k-points, spin-polarised): from 22 s (1 step) to 60 s (2 steps) on 16 vCPUs (Intel Xeon), summing to 3.5 min."]}}